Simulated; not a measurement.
{"property": "capture of carriers at a defect's level", "host": "zinc-blende GaAs", "formula": "GaAs", "space_group": "F-43m", "defect": "Ir on a site of Ga", "symbol": "Ir_Ga", "level": "(0/-1)", "series": ["Capture at the levels of Ir_Ga in zinc-blende GaAs", "Capture at the (0/-1) level of Ir_Ga in zinc-blende GaAs, alone and with a neighbouring defect", "Capture at the (0/-1) level of defects on a site of Ga in zinc-blende GaAs", "Capture at the (0/-1) level of Ir on a cation's site, in several hosts"], "method": "Every value is calculated by DFT, and not measured, in our plane-wave PAW DFT code. Each is under its method's name: the screened hybrid HSE06; DD-r²SCAN, which is r²SCAN with a share of 1/ε∞ = 0.086 of unscreened exact exchange; the middle-range hybrid HISS; or plain r²SCAN, whose gap is too narrow. The cell has 216 sites, on r²SCAN's lattice, with one mean-value k-point and smooth cutoffs centred on 330 eV (HSE06 and HISS) and 570 eV (DD-r²SCAN and r²SCAN). The defect's runs and the band edges take large frozen cores for As. Each charge's start came from a search of many sites, shapes and spins in r²SCAN and HSE06. HSE06 relaxed those starts. To find two states that a downhill path joins, one charge's structure is then given the other charge and relaxed. Each method relaxed both states at those spins, and followed each along the line through the minima, with closed shells kept unpolarised. Lower electronic states were searched for at both minima's structures, and not at the other points. The points take a looser SCF tolerance than the default, which moved a test's energy by under 0.2 meV. Where the carrier leaves its orbital on the defect, the difference of the two curves is extended as a straight line. Levels have Kumagai and Oba's correction (Phys. Rev. B 89, 195205), and count from that method's own band edges. The ions beyond the cell are added, as a second vibration that a point charge displaces, to the relaxation energies, Huang–Rhys factors, light, barriers and cross-sections. Cross-sections follow Alkauskas, Yan and Van de Walle (Phys. Rev. B 90, 075202), on each method's anharmonic curves. All take HSE06's electron–phonon coupling with the bands within 26 meV of the edge, uncorrected for the cell's charge, and a point charge's Sommerfeld factor at HSE06's harmonic mean mass. That analysis is by our own code. There is no spin–orbit coupling, dispersion term, vibrational entropy or narrowing of the gap by vibrations.", "lab_check": {"result": "This kind missed most of the marks that were set before it was compared with measurements. Only its levels passed. The figures are HSE06's, mostly for Si, Ge and GaN, and no gate oxide or silicon nitride was checked.", "levels": "Passed in HSE06 and DD-r²SCAN, and missed in the other two. 55 of 57 were found, and missed by 0.13 eV on average (10% of the gap), and by up to 0.67. DD-r²SCAN's missed by 0.13, HISS's by 0.18 and r²SCAN's by 0.28. Differences within a host missed by 0.14 eV, which is 90% of their mean size, though those over 0.2 eV had the right sign in 93% of pairs. The only three in oxides (Ga₂O₃ and ZnO) were all about 0.4 eV too shallow (34 to 71% of their depth). HSE06's gaps of GaN and AlN are 8% too narrow, and the other hybrids' 5 to 16% too wide. Oxides' gaps may be further off.", "relaxation_energies": "Missed. 20 were too large by 0.17 eV on average (53% of the measured mean), as an offset and not a factor, and the other hybrids' were larger still. In GaN about 0.07 eV of that comes from how the measured ones are defined. Changes within a host were good to 28%, and those over 0.1 eV had the right sign in 96% of pairs. Ten phonon energies were 37% too low, largely as they leave out the ions beyond the cell.", "light": "Missed. All 16 energies were too low, by 0.45 eV on average (17%; DD-r²SCAN's missed by 12% and HISS's by 11%) and by up to 1.3 in ZnO, though changes over 0.2 eV within a host all had the right sign. Ten widths in GaN were within 11% on average, but their order was unreliable.", "cross_sections": "Missed badly. 30 of 44 got a value. The 16 that release under three times their relaxation energy were off by a median factor of 10, and by up to 10⁵. The other 14 were off by a median factor of about 6,000, and by up to 10¹⁰ or more, nearly all too low, as were all 7 at attractive centres.", "barriers": "Missed. The cross-sections' own had a value for only 11, which missed by 0.02 eV on average, or as much as their size. Of the 16 classical barriers on the curves, 8 were under 0.1 eV, and the rest were 0.12 to 2.3 eV. So a high barrier or a small cross-section here doesn't show that the real capture is slow."}, "known_error": "A random sample, of 69 levels of 25 defects, was repeated in HSE06 in a cell about twice as large, at one k-point. In gaps over 2 eV the levels moved by 0.3% of the gap on average, the relaxation energies by 1.5% of their mean and the barriers by 5% of theirs. In narrower gaps those were 1.3%, 7% and 27%, the last mostly in a few cases. Cross-sections typically moved under twofold, but at worst by over 10⁵ (in Ge). By the later, fuller set of those repeats, about one in nine distances between the minima, and one in seven Huang–Rhys factors, moved by 10% or more. Searching 26 crossings in all coordinates changed their barriers by about 20% of their mean, and lowered 5 by over 0.1 eV. In a small cell, VASP's HSE06 repeated 172 sums of the two relaxation energies to 0.3% of their mean in the wider gaps, and to 0.5% in the narrower. In one more it ended in another electronic state, and was 55% higher. A barrier that rests on an extended curve is rough. Searching 47 defects again, with three times the random moves, found a state that was over 0.1 eV lower at 5 of their 154 stable charges (3%), all in oxides.", "definitions": "Q is the mass-weighted distance along the straight line from the higher charge's minimum (x = 0) to the lower's (x = 1). A charge's relaxation energy is its energy at the other's structure above its own minimum. Its phonon energy is from the cell's curvature along Q about that minimum, and its Huang–Rhys factor counts the phonons in its relaxation. A barrier on the curves is the least classical energy at which the two states meet, with the carrier at its band's edge. Tunnelling or a crossing off the line can make a real activation energy far lower, and a repulsive centre's field adds to it. Marcus's is (released − λ)²/4λ, for the mean relaxation energy λ, where the two are within twofold. A capture is inverted if it releases more than the final charge's relaxation energy. Light's energies are vertical ones, between the level and that band's edge. They're given where they lie in the gap and both charges keep the carrier on the defect, and don't show that it glows. A width is at half height, for a Gaussian. It takes one vibration along the line for all those in the cell, and so is narrower than they would give wherever soft and stiff ones both take part. A cross-section is for direct capture by many phonons alone, into one final structure, and is the coefficient over √(3kT/m), with the density-of-states mass. It leaves out capture through excited or hydrogen-like states, other vibrations, Auger capture and light, so a real one can be far larger. The carrier is taken to be in its band, though many oxides trap holes by themselves. A host's atom between the sites, with an empty site beside it, has sometimes just swung aside by about 1 Å, with its bonds whole. A small v is a vacancy.", "notes_with_values_in_HSE06_unless_they_name_another_method": ["Some of these results are doubtful; see the notes after them."], "band_gap_eV": {"HSE06": 1.35, "DD-r²SCAN": 1.35, "HISS": 1.72, "r²SCAN": 0.96}, "level_above_valence_band_eV": {"HSE06": 0.84, "DD-r²SCAN": 0.84, "HISS": 0.88, "r²SCAN": 0.71}, "distance_between_the_minima_u½Å": {"HSE06": 2.44, "DD-r²SCAN": 2.24, "HISS": 2.4, "r²SCAN": 2.18}, "longest_move_of_an_atom_Å": {"HSE06": 0.1, "DD-r²SCAN": 0.09, "HISS": 0.1, "r²SCAN": 0.08}, "part_of_each_relaxation_energy_from_ions_beyond_the_cell_eV": 0.01, "states": [{"charge": 0, "net_spin_μB": 2, "structure_in_HSE06": "One Ir lies on a 4-fold site of Ga, with 4 As at 2.38 to 2.41 Å.", "relaxation_energy_eV": {"HSE06": 0.14, "DD-r²SCAN": 0.13, "HISS": 0.16, "r²SCAN": 0.11}, "phonon_energy_meV": {"HSE06": 13, "DD-r²SCAN": 14, "HISS": 15, "r²SCAN": 13}, "Huang_Rhys_factor": {"HSE06": 10.0, "DD-r²SCAN": 8.7, "HISS": 11.0, "r²SCAN": 7.9}}, {"charge": -1, "net_spin_μB": 3, "structure_in_HSE06": "One Ir lies on a 4-fold site of Ga, with 4 As at 2.41 Å.", "relaxation_energy_eV": {"HSE06": 0.15, "DD-r²SCAN": 0.14, "HISS": 0.17, "r²SCAN": 0.12}, "phonon_energy_meV": {"HSE06": 14, "DD-r²SCAN": 14, "HISS": 15, "r²SCAN": 14}, "Huang_Rhys_factor": {"HSE06": 10.0, "DD-r²SCAN": 8.9, "HISS": 11.0, "r²SCAN": 8.1}}], "electron_capture": {"reaction": "Ir_Ga(0) + e⁻ → Ir_Ga(-1)", "centre": "neutral", "energy_released_eV": {"HSE06": 0.51, "DD-r²SCAN": 0.51, "HISS": 0.84, "r²SCAN": 0.25}, "barrier_on_the_curves_eV": {"HSE06": 0.24, "DD-r²SCAN": 0.25, "HISS": 0.73, "r²SCAN": 0.03}, "Marcus's_barrier_eV": {"HSE06": 0.23, "DD-r²SCAN": 0.26, "HISS": 0.7, "r²SCAN": 0.04}, "emitted_light_eV": {"HSE06": 0.36, "DD-r²SCAN": 0.37, "HISS": 0.68, "r²SCAN": 0.13}, "its_width_at_0_K_eV": {"HSE06": 0.11, "DD-r²SCAN": 0.11, "HISS": 0.12}, "absorbed_light_that_frees_the_carrier_eV": {"HSE06": 0.65, "DD-r²SCAN": 0.63, "HISS": 1.01, "r²SCAN": 0.36}, "doubts_on_the_cross_section": "In HSE06 the capture releases over three times its relaxation energy, where one vibration gives far too little, and other routes usually take over.", "direct_multiphonon_cross_section_at_300_K_cm²": {"HSE06": 5.9e-19, "DD-r²SCAN": 3.6e-19, "HISS": "under 1e-24", "r²SCAN": 2e-16}, "in_HSE06": {"coupling_eV_per_u½Å": 0.0036, "coupling_taken_at": "Ir_Ga(-1)", "Sommerfeld_factor_at_300_K": 1.0, "coefficient_at_300_K_cm³_per_s": 2.8e-11, "cross_section_cm²": {"150 K": 1.3e-20, "450 K": 4e-18}, "its_activation_energy_near_300_K_eV": 0.14}}, "hole_capture": {"reaction": "Ir_Ga(-1) + h⁺ → Ir_Ga(0)", "centre": "attractive", "energy_released_eV": {"HSE06": 0.84, "DD-r²SCAN": 0.84, "HISS": 0.88, "r²SCAN": 0.71}, "barrier_rests_on_an_extended_curve_in": "HSE06, DD-r²SCAN, HISS and r²SCAN", "barrier_on_the_curves_eV": {"HSE06": 0.93, "DD-r²SCAN": 1.02, "HISS": 0.84, "r²SCAN": 0.8}, "Marcus's_barrier_eV": {"HSE06": 0.84, "DD-r²SCAN": 0.95, "HISS": 0.76, "r²SCAN": 0.75}, "emitted_light_eV": {"HSE06": 0.7, "DD-r²SCAN": 0.71, "HISS": 0.71, "r²SCAN": 0.59}, "its_width_at_0_K_eV": {"HSE06": 0.11, "HISS": 0.12}, "absorbed_light_that_frees_the_carrier_eV": {"HSE06": 0.99, "DD-r²SCAN": 0.98, "HISS": 1.04, "r²SCAN": 0.83}, "doubts_on_the_cross_section": "In HSE06 the capture releases over three times its relaxation energy, where one vibration gives far too little, and other routes usually take over. An attractive centre often captures much faster through its hydrogen-like states.", "direct_multiphonon_cross_section_at_300_K_cm²": {"HSE06": 1.3e-24, "DD-r²SCAN": "under 1e-24", "HISS": 7.2e-24, "r²SCAN": 6e-23}, "in_HSE06": {"coupling_eV_per_u½Å": 0.011, "coupling_taken_at": "Ir_Ga(0)", "Sommerfeld_factor_at_300_K": 4.5, "coefficient_at_300_K_cm³_per_s": 2e-17, "cross_section_cm²": {"150 K": "under 1e-24", "450 K": 4.4e-22}}}, "agreement_between_methods": {"the_level_lies": {"in the gap's upper half": "HSE06, DD-r²SCAN, HISS and r²SCAN"}, "the_lower_barrier_on_the_curves_is": {"the electron's": "HSE06, DD-r²SCAN, HISS and r²SCAN"}, "the_electron's_capture_is": {"inverted": "HSE06, DD-r²SCAN, HISS and r²SCAN"}, "the_hole's_capture_is": {"inverted": "HSE06, DD-r²SCAN, HISS and r²SCAN"}, "range_of_λ_among_the_hybrids_as_percent_of_its_mean": 22}, "atoms_in_HSE06": {"orbital_that_takes_the_carrier": "By Löwdin's projections at x = 0.5 and one k-point, which can make like atoms differ, it has 30% on Ir1 (mostly d), 20% on As1 (mostly p), 6% on As2 (mostly p) and 6% on As3 (mostly p), and 7% on the half of the atoms that is furthest from the defect.", "bonds_and_near_distances_that_change_most_Å_from_0_to_-1": ["Ga1–As2 2.492 → 2.442", "Ga2–As3 2.491 → 2.442", "As1–Ga3 2.490 → 2.442", "As1–Ga4 2.489 → 2.442", "As1–Ir1 2.380 → 2.409", "As1–Ga5 2.465 → 2.442"], "columns": "atom | place at x = 0, in Å from the defect's middle | move to x = 1, in Å | moments at x = 0 and 1, in μB | Bader charges likewise", "nearest_atoms": ["Ir1 | 0.00 0.00 0.00 | 0.03 -0.03 -0.03 | 0.90 1.43 | -0.28 -0.27", "As1 | 1.40 -1.39 -1.33 | 0.02 -0.02 -0.09 | 0.06 0.16 | -0.44 -0.56", "As2 | 1.48 1.36 1.31 | -0.06 0.01 0.05 | 0.13 0.16 | -0.53 -0.56", "As3 | -1.36 -1.48 1.31 | -0.01 0.06 0.05 | 0.13 0.16 | -0.53 -0.56", "As4 | -1.37 1.38 -1.43 | 0.01 -0.01 0.01 | 0.15 0.15 | -0.57 -0.56", "Ga1 | 0.03 2.78 2.75 | 0.01 0.02 0.04 | 0.00 0.03 | 0.79 0.80", "Ga2 | -2.78 -0.03 2.75 | -0.01 -0.01 0.04 | 0.00 0.03 | 0.79 0.80", "Ga3 | 0.00 -2.83 -2.82 | 0.04 -0.02 -0.04 | 0.01 0.03 | 0.79 0.80", "Ga4 | 2.83 0.00 -2.82 | 0.02 -0.04 -0.04 | 0.02 0.03 | 0.79 0.80", "Ga5 | 2.86 -2.86 0.00 | -0.02 0.02 -0.05 | 0.03 0.03 | 0.80 0.80"]}, "curves_in_HSE06": {"columns": "x | Q in u½Å | the cell's energy in eV above its own minimum, of Ir_Ga(0) | of Ir_Ga(-1). Brackets mark a point that the curve leaves out, as one charge's electrons are changing their state there or before it, and a dash one that wasn't obtained.", "points": ["-4.64 | -11.34 | 2.584 | (3.573)", "-3.37 | -8.23 | 1.391 | 2.268", "-2.18 | -5.34 | 0.595 | 1.253", "-1.05 | -2.57 | 0.139 | 0.535", "0.00 | 0.00 | 0.000 | 0.130", "0.25 | 0.61 | 0.008 | 0.074", "0.50 | 1.22 | 0.032 | 0.033", "0.75 | 1.83 | 0.072 | 0.008", "1.00 | 2.44 | 0.128 | 0.000", "2.03 | 4.96 | (0.308) | 0.143", "3.10 | 7.58 | – | 0.605", "4.18 | 10.22 | – | 1.403", "5.31 | 12.99 | – | 2.601"]}, "host_crystal": {"primitive_cell_Å": ["2.8340 -2.8341 0.0000", "-2.8340 0.0000 -2.8340", "2.8340 2.8341 0.0000"], "supercell_matrix": [[3, 6, 3], [3, 0, 3], [3, 0, -3]], "nearest_image_Å": 17, "means_over_directions_in_r²SCAN": {"optical_permittivity": 11.67, "static_permittivity": 13.6, "mean_longitudinal_optical_phonon_meV": 36}, "masses_of_one_band_and_valley_in_HSE06": {"electron": {"density_of_states": 0.061, "harmonic_mean": 0.061}, "hole": {"density_of_states": 0.58, "harmonic_mean": 0.13}}}, "notes_on_the_results": {"notes_with_values_in_HSE06_unless_they_name_another_method": ["In the search for starts Ir_Ga(0) had another spin within 0.1 eV, so its spin is undecided.", "In DD-r²SCAN and r²SCAN the carrier changes its orbital on the defect between the minima. The curves keep to one orbital, so barriers beyond that change are less sure.", "In this host bonds that should be equal can come out slightly unequal. "]}, "run_times": ["HSE06 relaxation and search for lower electronic states in our DFT code, 3 runs (216 atoms): 55 to 75 s each on one H100.", "HSE06 in our DFT code: both charges' relaxations, the points of both curves, and the searches for lower electronic states (216 atoms): 475 s on one H100.", "HSE06 relaxation of the perfect supercell, and band edges in the primitive cell, in our DFT code (216 atoms): 11 s on one H200.", "HSE06 electron–phonon couplings with the band edges in our DFT code (216 atoms): 281 s on one H100.", "DD-r²SCAN in our DFT code: both charges' relaxations, the points of both curves, and the searches for lower electronic states (216 atoms): 1,119 s on one H100.", "DD-r²SCAN relaxation of the perfect supercell, and band edges in the primitive cell, in our DFT code (216 atoms): 19 s on one H200.", "HISS in our DFT code: both charges' relaxations, the points of both curves, and the searches for lower electronic states (216 atoms): 514 s on one H100.", "HISS relaxation of the perfect supercell, and band edges in the primitive cell, in our DFT code (216 atoms): 22 s on one H200.", "r²SCAN in our DFT code: both charges' relaxations, the points of both curves, and the searches for lower electronic states (216 atoms): 5,858 s on 32 vCPUs (AMD EPYC 9755).", "r²SCAN relaxation of the perfect supercell, and band edges in the primitive cell, in our DFT code (216 atoms): 72 s on 32 vCPUs (AMD EPYC)."]}